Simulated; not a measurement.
{"formula": "C18H12Lu2O14", "space_group": "P-1", "property": "point defect", "of": {"defect": "N on O's site", "site": ["O", "2i", 0.0317, 0.5374, 0.6193]}, "method": {"name": "HSE06 supercell at one k-point, with the atoms held where r²SCAN+rVV10 left them after a search in PBEsol, and corrected for its size, with a higher spin's energy counted from its closed shell's by a second code", "program": "VASP 6.6.1, with our DFT code for the band gap and the permittivities, our DFT code for the energy of a higher spin against its closed shell, and pydefect 0.10.1 for the correction", "known_error": "Only two deep acceptors' levels were checked, which were 0.06 and 0.13 eV deeper than measured. None of those checks against measurement had a state whose energy was counted from its closed shell's by a second code, as one is here."}, "notes": ["The remaining notes are on the crystal's structure and ground state.", "The gap in r²SCAN+rVV10 is typically 20 to 30% too narrow, by our tests."], "caution": "Some of these results are doubtful; see the notes after them.", "values": {"host_band_gap_eV": 4.33, "stable_charges": null, "transition_levels": [{"charges": "+1/0", "above_valence_band_eV": null, "below_conduction_band_eV": null}, {"charges": "0/-1", "above_valence_band_eV": 2.74, "below_conduction_band_eV": 1.59}]}, "structure": {"cell": {"a": 6.957, "b": 7.426, "c": 10.077, "alpha": 74.88, "beta": 71.67, "gamma": 87.99}, "sites": [["Lu", "2i", 0.1886, 0.2836, 0.4863], ["H", "2i", 0.228, 0.4101, 0.1489], ["H", "2i", 0.182, 0.8046, 0.0889], ["H", "2i", 0.3398, 0.3887, 0.8959], ["H", "2i", 0.276, 0.6606, 0.332], ["H", "2i", 0.4314, 0.8085, 0.8497], ["H", "2i", 0.4937, 0.5859, 0.333], ["C", "2i", 0.0639, 0.4905, 0.8565], ["C", "2i", 0.126, 0.4659, 0.7077], ["C", "2i", 0.1281, 0.4477, 0.0839], ["C", "2i", 0.1913, 0.4373, 0.9415], ["C", "2i", 0.212, 0.9886, 0.2794], ["C", "2i", 0.3222, 0.8888, 0.0496], ["C", "2i", 0.3602, 0.997, 0.1339], ["C", "2i", 0.4176, 0.9285, 0.5575], ["C", "2i", 0.4613, 0.8909, 0.9161], ["O", "2i", 0.0317, 0.5374, 0.6193], ["O", "2i", 0.1117, 0.8344, 0.3485], ["O", "2i", 0.198, 0.1291, 0.3273], ["O", "2i", 0.2471, 0.9887, 0.6062], ["O", "2i", 0.2672, 0.357, 0.6723], ["O", "2i", 0.3583, 0.5502, 0.3346], ["O", "2i", 0.4707, 0.7638, 0.5921]], "relaxed_in": "r²SCAN+rVV10", "starting_structure": "a measured one from the Crystallography Open Database"}, "ground_state": {"method": "r²SCAN+rVV10", "program": "our DFT code", "energy_above_hull_meV_per_atom": 130, "magnetic_order": "none"}, "notes_on_the_results": {"notes": ["Charges from +1 to −1 were calculated, in a supercell of 92 atoms whose images lie 10.0 Å apart. There, at one mean-value k-point, away from Γ, VASP relaxed eleven defect structures with PBEsol, and then, with r²SCAN+rVV10, the best at each charge that the defect held. A relaxation stops, often at its first step in the second functional, once it is predicted to gain under 4 meV more in the first or 8 meV in the second, and that gain is counted. One that runs out of steps may have up to 50 meV left. The size correction (after Kumagai and Oba) uses a static permittivity of 4.1 to 5.9 by axis. Of three sites it is on the one that is lowest at a charge of −1, by 0.49 and 0.72 eV in PBEsol. Its other charges were started only there, and on another site its levels may differ. Of the seven sites that O has, only three were calculated.", "VASP then ran HSE06 on three of the defect's structures and on the perfect cell, with the atoms held. Those are the states that were stable in r²SCAN or might become so, and the hybrid hasn't tested any other charge. The valence-band top is the perfect cell's highest level, moved by r²SCAN's step from its k-point to the true top, and the gap of 4.3 eV is HSE06's by our DFT code.", "The level (0/−1) lies 2.74 eV above the valence-band top and 1.59 eV below the conduction-band bottom.", "At a charge of −1, it has 1 C at 1.27 Å, where O had 1 C at 1.27 Å. At a charge of 0, with one unpaired electron and 76% of the atoms' spin on one N, it has 1 C at 1.28 Å, where O had 1 C at 1.27 Å, and lies 0.3 Å off the site. At a charge of +1, with two unpaired electrons and 38% of the atoms' spin on one N, it has 1 C at 1.29 Å, where O had 1 C at 1.27 Å, and lies 0.3 Å off the site.", "Where a closed shell's last filled and first empty orbitals lay close in energy and were at least partly localised, our DFT code relaxed it in r²SCAN+rVV10 both without spin and as a triplet. For the charge of +1, where they lay 0.10 eV apart, the triplet was then relaxed in VASP too, and there it lies 0.89 eV lower than the closed shell, and so takes its place. Our DFT code then ran HSE06 on both spins, each held at its own structure in r²SCAN+rVV10. The higher spin's energy is VASP's for the closed shell plus our DFT code's difference, and its atoms' spins are our DFT code's, by Hirshfeld's partition. In HSE06 the triplet at +1 is 1.16 eV lower than the closed shell, and takes its place. No state with opposed spins and no net moment was sought.", "Each charge's spin was chosen at a k-point that splits degenerate levels, and in PBEsol unless another came close there or a triplet was run as above, so a higher one may be the true one. Only the nearest neighbours are listed, so longer bonds may be left out.", "In the study in r²SCAN, the last hole at a charge of +1 is bound hardly more deeply, if at all, than one that traps itself in the perfect crystal, which gains 1.21 eV with its self-interaction avoided. So it may belong or pass to the host, and that charge may not be stable. HSE06 often makes so wide a gap too narrow, by a few tenths of an eV or, in the widest, by over 2 eV, so levels may lie further from one edge or both than is given, and one just inside the true gap may be missed.", "With two or more holes, this defect may have a lower structure than the search found, since the atoms around it can then bond or move in more ways than were tried. So the values that this is likeliest to change aren't given, and the others are for the structures that were found."]}, "run_times": {"this_property": ["Our DFT code, r²SCAN single point, 2 runs (46 atoms): 8 s (24 k-points) and 24 s (100 k-points) on 16 vCPUs (AMD EPYC).", "Our DFT code, r²SCAN single point with band energies, 3 runs (46 atoms, 24 k-points): from 16 s (bands at 15 k-points) to 28 s (bands at 108 k-points) on 16 vCPUs, summing to 61 s.", "Our DFT code, HSE06 single point with band energies (46 atoms, 12 k-points, bands at 3 k-points): 2.6 min on 16 vCPUs (AMD EPYC).", "Our DFT code, r²SCAN single point with band energies (46 atoms, 48 k-points, bands at 4 k-points): 8 s on 16 vCPUs (AMD EPYC).", "Our DFT code, r²SCAN DFPT Γ-point phonons, permittivity and Born charges with their ground state (46 atoms, 24 k-points, further k-points of its own for the field's response): 4.3 min on 16 vCPUs (Intel Xeon).", "pydefect, finite-size charge corrections, 15 runs: 2 to 4 s each on 4 vCPUs, summing to 37 s.", "Our DFT code, r²SCAN+rVV10 relaxation of a supercell's atoms, to compare its spins, 2 runs (92 atoms, 1 k-point): 2.9 min (4 steps) and 15 min (spin-polarised, 12 steps) on 4 vCPUs (Intel Xeon).", "Our DFT code, HSE06 single point of a supercell, to compare its spins, 2 runs (92 atoms, 1 k-point): 2.9 min and 3.1 min (spin-polarised) on 4 vCPUs (Intel Xeon).", "Its runs, timed or not, include those on the perfect crystal, and the semilocal search for the defect's structures."]}}